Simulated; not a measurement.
{"series": "A molecule breaks one of a surface atom's bonds (the proton's relay: none; the surface: Ge(100)-(2×1), with one Br on each dimer atom; the site: 1; the bond: to Br; the atom's end groups: Br; the atom's bonds to the solid: 3)", "what_changes": "the etchant", "about": "These values are gathered from the members' own records, and the series may have further members that aren't given here. A pair of members is compared in the methods that have both. The methods disagree on it if two put it in opposite orders, each by more than any stated margin, and it's otherwise too close to tell if one is within that margin. Signs are counted likewise. A percentage is null where the mean size is within the margin. Agreement between methods doesn't show that they're right.", "quantities": [{"quantity": "the barrier from the lowest earlier minimum on the surface to the saddle, in eV", "methods_and_checks": ["Plane-wave PAW DFT on slabs in VASP 6.6.1, with no zero-point terms. A learned potential proposed the structures, r²SCAN+rVV10 converged them, and any other method is a single point on those. Where 17 saddles from the same search were set against experiments, mostly for small molecules on silicon and metals, r²SCAN+rVV10's energy from the gas was off by 0.38 eV on average (70% of their mean size), and too low in 16. Against seven measured activation energies of eliminations from silanes, halodisilanes and germanes in the gas, r²SCAN+rVV10 with zero-point terms was off by 0.18 eV on average (8%), and missed our mark on the changes between like reactions (0.28 eV off, or about 100% of their mean size). On those molecules ωB97M-V (7%) and CCSD(T) (5%) met our marks. The highest step of one atom's removal didn't predict the measured activation energies of eight whole etches of Si and SiO₂, and missed our mark. Three of those, all by halogens or their atoms, had a stage for which no path to a stable product was found, and the other five were off by 0.8 eV on average (about 80%). These checks, and any counts of repeated searches, are from calculations in our DFT code, another code. The quickest 26 of 28 steps that were searched afresh in both codes had the same sort of outcome, though in one a search found only a part of the path. Their r²SCAN+rVV10 barriers and other energies differed by a mean 0.018 eV (under 2%), and by at most 0.05 eV but for two reaction energies (0.13 and 0.28 eV), whose searches probably found different products. The other 2 weren't compared. RPBE has no dispersion term, so can put a state that dispersion binds, as it does a large adsorbed molecule, far too high. The methods' agreement is therefore also counted without it. A value “on a cluster” is a hybrid's on the slab, corrected to the named method on a cluster that is cut from it, and so isn't independent of that hybrid's."], "members": [{"member": "HF", "r²SCAN+rVV10": 1.28, "HSE06-D3(BJ)": 1.41, "rev-vdW-DF2": 1.12, "RPBE": 1.04}, {"member": "H₂O", "r²SCAN+rVV10": 1.15, "CCSD(T) on a cluster": 1.31, "HSE06-D3(BJ)": 1.23, "rev-vdW-DF2": 1.08, "RPBE": 1.08, "ωB97M-V on a cluster": 1.29}, {"member": "MeOH", "note": "Its own record lists a doubt. Its saddle is very loose, or another motion's.", "r²SCAN+rVV10": 1.0, "CCSD(T) on a cluster": 1.09, "HSE06-D3(BJ)": 1.11, "rev-vdW-DF2": 0.98, "RPBE": 1.54, "ωB97M-V on a cluster": 1.11}, {"member": "NH₃", "note": "The path rises with no saddle."}], "agreement": {"margin": 0.03, "all methods but RPBE and CCSD(T) on a cluster and ωB97M-V on a cluster": {"on_each_member's_sign": {"agree": 3, "disagree": 0}, "on_each_pair's_order": {"agree": 3, "disagree": 0}}, "all methods": {"on_each_member's_sign": {"agree": 3, "disagree": 0}, "on_each_pair's_order": {"agree": 0, "disagree": 3}}, "HSE06-D3(BJ) against r²SCAN+rVV10": {"on_each_member's_sign": {"agree": 3, "disagree": 0}, "on_each_pair's_order": {"agree": 3, "disagree": 0}, "mean_difference": 0.107, "mean_absolute_difference_as_percent_of_the_mean_size": 9.3, "mean_absolute_difference_in_changes_between_members_as_percent_of_their_mean_size": 17.9}, "rev-vdW-DF2 against r²SCAN+rVV10": {"on_each_member's_sign": {"agree": 3, "disagree": 0}, "on_each_pair's_order": {"agree": 3, "disagree": 0}, "mean_difference": -0.0833, "mean_absolute_difference_as_percent_of_the_mean_size": 7.3, "mean_absolute_difference_in_changes_between_members_as_percent_of_their_mean_size": 50.0}, "RPBE against r²SCAN+rVV10": {"on_each_member's_sign": {"agree": 3, "disagree": 0}, "on_each_pair's_order": {"agree": 0, "disagree": 3}, "mean_difference": 0.0767, "mean_absolute_difference_as_percent_of_the_mean_size": 24.8, "mean_absolute_difference_in_changes_between_members_as_percent_of_their_mean_size": 278.6}, "CCSD(T) on a cluster against r²SCAN+rVV10": {"on_each_member's_sign": {"agree": 2, "disagree": 0}, "on_each_pair's_order": {"agree": 1, "disagree": 0}, "mean_difference": 0.125, "mean_absolute_difference_as_percent_of_the_mean_size": 11.6, "mean_absolute_difference_in_changes_between_members_as_percent_of_their_mean_size": 46.7}, "ωB97M-V on a cluster against r²SCAN+rVV10": {"on_each_member's_sign": {"agree": 2, "disagree": 0}, "on_each_pair's_order": {"agree": 1, "disagree": 0}, "mean_difference": 0.125, "mean_absolute_difference_as_percent_of_the_mean_size": 11.6, "mean_absolute_difference_in_changes_between_members_as_percent_of_their_mean_size": 20.0}}}, {"quantity": "the largest rise on the whole way from the reactants to the products, any desorption included, in eV", "methods_and_checks": ["Plane-wave PAW DFT on slabs in VASP 6.6.1, with no zero-point terms. A learned potential proposed the structures, r²SCAN+rVV10 converged them, and any other method is a single point on those. Where 17 saddles from the same search were set against experiments, mostly for small molecules on silicon and metals, r²SCAN+rVV10's energy from the gas was off by 0.38 eV on average (70% of their mean size), and too low in 16. Against seven measured activation energies of eliminations from silanes, halodisilanes and germanes in the gas, r²SCAN+rVV10 with zero-point terms was off by 0.18 eV on average (8%), and missed our mark on the changes between like reactions (0.28 eV off, or about 100% of their mean size). On those molecules ωB97M-V (7%) and CCSD(T) (5%) met our marks. The highest step of one atom's removal didn't predict the measured activation energies of eight whole etches of Si and SiO₂, and missed our mark. Three of those, all by halogens or their atoms, had a stage for which no path to a stable product was found, and the other five were off by 0.8 eV on average (about 80%). These checks, and any counts of repeated searches, are from calculations in our DFT code, another code. The quickest 26 of 28 steps that were searched afresh in both codes had the same sort of outcome, though in one a search found only a part of the path. Their r²SCAN+rVV10 barriers and other energies differed by a mean 0.018 eV (under 2%), and by at most 0.05 eV but for two reaction energies (0.13 and 0.28 eV), whose searches probably found different products. The other 2 weren't compared. RPBE has no dispersion term, so can put a state that dispersion binds, as it does a large adsorbed molecule, far too high. The methods' agreement is therefore also counted without it. A value “on a cluster” is a hybrid's on the slab, corrected to the named method on a cluster that is cut from it, and so isn't independent of that hybrid's."], "members": [{"member": "HF", "r²SCAN+rVV10": 1.28, "HSE06-D3(BJ)": 1.41, "rev-vdW-DF2": 1.12, "RPBE": 1.2}, {"member": "H₂O", "r²SCAN+rVV10": 1.21, "CCSD(T) on a cluster": 1.31, "HSE06-D3(BJ)": 1.3, "rev-vdW-DF2": 1.18, "RPBE": 1.25, "ωB97M-V on a cluster": 1.29}, {"member": "MeOH", "note": "Its own record lists a doubt. Its saddle is very loose, or another motion's.", "r²SCAN+rVV10": 1.0, "CCSD(T) on a cluster": 1.09, "HSE06-D3(BJ)": 1.11, "rev-vdW-DF2": 0.98, "RPBE": 1.61, "ωB97M-V on a cluster": 1.11}, {"member": "NH₃", "note": "No saddle was found. Its own record lists a doubt. Its path starts with one bond already parted, for which no saddle was located.", "r²SCAN+rVV10": 0.98, "CCSD(T) on a cluster": 0.89, "HSE06-D3(BJ)": 1.1, "rev-vdW-DF2": 1.03, "RPBE": 0.75, "ωB97M-V on a cluster": 1.0}], "agreement": {"margin": 0.03, "all methods but RPBE and CCSD(T) on a cluster and ωB97M-V on a cluster": {"on_each_member's_sign": {"agree": 4, "disagree": 0}, "on_each_pair's_order": {"agree": 4, "disagree": 1, "too_close_to_tell": 1}}, "all methods": {"on_each_member's_sign": {"agree": 4, "disagree": 0}, "on_each_pair's_order": {"agree": 2, "disagree": 4}}, "HSE06-D3(BJ) against r²SCAN+rVV10": {"on_each_member's_sign": {"agree": 4, "disagree": 0}, "on_each_pair's_order": {"agree": 5, "disagree": 0, "too_close_to_tell": 1}, "mean_difference": 0.113, "mean_absolute_difference_as_percent_of_the_mean_size": 10.1, "mean_absolute_difference_in_changes_between_members_as_percent_of_their_mean_size": 11.7}, "rev-vdW-DF2 against r²SCAN+rVV10": {"on_each_member's_sign": {"agree": 4, "disagree": 0}, "on_each_pair's_order": {"agree": 4, "disagree": 1, "too_close_to_tell": 1}, "mean_difference": -0.04, "mean_absolute_difference_as_percent_of_the_mean_size": 5.8, "mean_absolute_difference_in_changes_between_members_as_percent_of_their_mean_size": 57.7}, "RPBE against r²SCAN+rVV10": {"on_each_member's_sign": {"agree": 4, "disagree": 0}, "on_each_pair's_order": {"agree": 2, "disagree": 3, "too_close_to_tell": 1}, "mean_difference": 0.085, "mean_absolute_difference_as_percent_of_the_mean_size": 21.5, "mean_absolute_difference_in_changes_between_members_as_percent_of_their_mean_size": 237.8}, "CCSD(T) on a cluster against r²SCAN+rVV10": {"on_each_member's_sign": {"agree": 3, "disagree": 0}, "on_each_pair's_order": {"agree": 2, "disagree": 0, "too_close_to_tell": 1}, "mean_difference": 0.0333, "mean_absolute_difference_as_percent_of_the_mean_size": 8.8, "mean_absolute_difference_in_changes_between_members_as_percent_of_their_mean_size": 82.6}, "ωB97M-V on a cluster against r²SCAN+rVV10": {"on_each_member's_sign": {"agree": 3, "disagree": 0}, "on_each_pair's_order": {"agree": 2, "disagree": 0, "too_close_to_tell": 1}, "mean_difference": 0.07, "mean_absolute_difference_as_percent_of_the_mean_size": 6.6, "mean_absolute_difference_in_changes_between_members_as_percent_of_their_mean_size": 39.1}}}, {"quantity": "the saddle's energy from the gas, in eV", "methods_and_checks": ["Plane-wave PAW DFT on slabs in VASP 6.6.1, with no zero-point terms. A learned potential proposed the structures, r²SCAN+rVV10 converged them, and any other method is a single point on those. Where 17 saddles from the same search were set against experiments, mostly for small molecules on silicon and metals, r²SCAN+rVV10's energy from the gas was off by 0.38 eV on average (70% of their mean size), and too low in 16. Against seven measured activation energies of eliminations from silanes, halodisilanes and germanes in the gas, r²SCAN+rVV10 with zero-point terms was off by 0.18 eV on average (8%), and missed our mark on the changes between like reactions (0.28 eV off, or about 100% of their mean size). On those molecules ωB97M-V (7%) and CCSD(T) (5%) met our marks. The highest step of one atom's removal didn't predict the measured activation energies of eight whole etches of Si and SiO₂, and missed our mark. Three of those, all by halogens or their atoms, had a stage for which no path to a stable product was found, and the other five were off by 0.8 eV on average (about 80%). These checks, and any counts of repeated searches, are from calculations in our DFT code, another code. The quickest 26 of 28 steps that were searched afresh in both codes had the same sort of outcome, though in one a search found only a part of the path. Their r²SCAN+rVV10 barriers and other energies differed by a mean 0.018 eV (under 2%), and by at most 0.05 eV but for two reaction energies (0.13 and 0.28 eV), whose searches probably found different products. The other 2 weren't compared. RPBE has no dispersion term, so can put a state that dispersion binds, as it does a large adsorbed molecule, far too high. The methods' agreement is therefore also counted without it. A value “on a cluster” is a hybrid's on the slab, corrected to the named method on a cluster that is cut from it, and so isn't independent of that hybrid's."], "members": [{"member": "HF", "r²SCAN+rVV10": 0.87, "CCSD(T) on a cluster": 1.3, "HSE06-D3(BJ)": 1.12, "rev-vdW-DF2": 0.8, "RPBE": 1.2, "ωB97M-V on a cluster": 1.15}, {"member": "H₂O", "r²SCAN+rVV10": 0.64, "CCSD(T) on a cluster": 0.89, "HSE06-D3(BJ)": 0.8, "rev-vdW-DF2": 0.62, "RPBE": 1.25, "ωB97M-V on a cluster": 0.83}, {"member": "MeOH", "note": "Its own record lists a doubt. Its saddle is very loose, or another motion's.", "r²SCAN+rVV10": 0.76, "CCSD(T) on a cluster": 0.88, "HSE06-D3(BJ)": 0.89, "rev-vdW-DF2": 0.78, "RPBE": 1.61, "ωB97M-V on a cluster": 0.9}, {"member": "NH₃", "note": "The path rises with no saddle."}], "agreement": {"margin": 0.03, "all methods but CCSD(T) on a cluster and RPBE and ωB97M-V on a cluster": {"on_each_member's_sign": {"agree": 3, "disagree": 0}, "on_each_pair's_order": {"agree": 2, "disagree": 0, "too_close_to_tell": 1}}, "all methods": {"on_each_member's_sign": {"agree": 3, "disagree": 0}, "on_each_pair's_order": {"agree": 0, "disagree": 2, "too_close_to_tell": 1}}, "HSE06-D3(BJ) against r²SCAN+rVV10": {"on_each_member's_sign": {"agree": 3, "disagree": 0}, "on_each_pair's_order": {"agree": 3, "disagree": 0}, "mean_difference": 0.18, "mean_absolute_difference_as_percent_of_the_mean_size": 23.8, "mean_absolute_difference_in_changes_between_members_as_percent_of_their_mean_size": 52.2}, "rev-vdW-DF2 against r²SCAN+rVV10": {"on_each_member's_sign": {"agree": 3, "disagree": 0}, "on_each_pair's_order": {"agree": 2, "disagree": 0, "too_close_to_tell": 1}, "mean_difference": -0.0233, "mean_absolute_difference_as_percent_of_the_mean_size": 4.8, "mean_absolute_difference_in_changes_between_members_as_percent_of_their_mean_size": 39.1}, "CCSD(T) on a cluster against r²SCAN+rVV10": {"on_each_member's_sign": {"agree": 3, "disagree": 0}, "on_each_pair's_order": {"agree": 2, "disagree": 0, "too_close_to_tell": 1}, "mean_difference": 0.267, "mean_absolute_difference_as_percent_of_the_mean_size": 35.2, "mean_absolute_difference_in_changes_between_members_as_percent_of_their_mean_size": 134.8}, "RPBE against r²SCAN+rVV10": {"on_each_member's_sign": {"agree": 3, "disagree": 0}, "on_each_pair's_order": {"agree": 1, "disagree": 2}, "mean_difference": 0.597, "mean_absolute_difference_as_percent_of_the_mean_size": 78.9, "mean_absolute_difference_in_changes_between_members_as_percent_of_their_mean_size": 226.1}, "ωB97M-V on a cluster against r²SCAN+rVV10": {"on_each_member's_sign": {"agree": 3, "disagree": 0}, "on_each_pair's_order": {"agree": 3, "disagree": 0}, "mean_difference": 0.203, "mean_absolute_difference_as_percent_of_the_mean_size": 26.9, "mean_absolute_difference_in_changes_between_members_as_percent_of_their_mean_size": 60.9}}}, {"quantity": "the adsorption energy, in eV", "methods_and_checks": ["Plane-wave PAW DFT on slabs in VASP 6.6.1, with no zero-point terms. A learned potential proposed the structures, r²SCAN+rVV10 converged them, and any other method is a single point on those. Where 17 saddles from the same search were set against experiments, mostly for small molecules on silicon and metals, r²SCAN+rVV10's energy from the gas was off by 0.38 eV on average (70% of their mean size), and too low in 16. Against seven measured activation energies of eliminations from silanes, halodisilanes and germanes in the gas, r²SCAN+rVV10 with zero-point terms was off by 0.18 eV on average (8%), and missed our mark on the changes between like reactions (0.28 eV off, or about 100% of their mean size). On those molecules ωB97M-V (7%) and CCSD(T) (5%) met our marks. The highest step of one atom's removal didn't predict the measured activation energies of eight whole etches of Si and SiO₂, and missed our mark. Three of those, all by halogens or their atoms, had a stage for which no path to a stable product was found, and the other five were off by 0.8 eV on average (about 80%). These checks, and any counts of repeated searches, are from calculations in our DFT code, another code. The quickest 26 of 28 steps that were searched afresh in both codes had the same sort of outcome, though in one a search found only a part of the path. Their r²SCAN+rVV10 barriers and other energies differed by a mean 0.018 eV (under 2%), and by at most 0.05 eV but for two reaction energies (0.13 and 0.28 eV), whose searches probably found different products. The other 2 weren't compared. RPBE has no dispersion term, so can put a state that dispersion binds, as it does a large adsorbed molecule, far too high. The methods' agreement is therefore also counted without it. A value “on a cluster” is a hybrid's on the slab, corrected to the named method on a cluster that is cut from it, and so isn't independent of that hybrid's."], "members": [{"member": "HF", "r²SCAN+rVV10": -0.41, "HSE06-D3(BJ)": -0.29, "rev-vdW-DF2": -0.32, "RPBE": 0.15}, {"member": "H₂O", "r²SCAN+rVV10": -0.52, "CCSD(T) on a cluster": -0.42, "HSE06-D3(BJ)": -0.44, "rev-vdW-DF2": -0.46, "RPBE": 0.17, "ωB97M-V on a cluster": -0.46}, {"member": "MeOH", "note": "Its own record lists a doubt.", "r²SCAN+rVV10": -0.23, "CCSD(T) on a cluster": -0.21, "HSE06-D3(BJ)": -0.22, "rev-vdW-DF2": -0.2, "RPBE": 0.07, "ωB97M-V on a cluster": -0.21}, {"member": "NH₃", "note": "Its own record lists a doubt. Its path starts with one bond already parted, for which no saddle was located.", "r²SCAN+rVV10": -0.2, "CCSD(T) on a cluster": -0.12, "HSE06-D3(BJ)": -0.22, "rev-vdW-DF2": -0.25, "RPBE": 0.66, "ωB97M-V on a cluster": -0.19}], "agreement": {"margin": 0.03, "all methods but RPBE and CCSD(T) on a cluster and ωB97M-V on a cluster": {"on_each_member's_sign": {"agree": 4, "disagree": 0}, "on_each_pair's_order": {"agree": 5, "disagree": 0, "too_close_to_tell": 1}}, "all methods": {"on_each_member's_sign": {"agree": 0, "disagree": 4}, "on_each_pair's_order": {"agree": 2, "disagree": 3, "too_close_to_tell": 1}}, "HSE06-D3(BJ) against r²SCAN+rVV10": {"on_each_member's_sign": {"agree": 4, "disagree": 0}, "on_each_pair's_order": {"agree": 5, "disagree": 0, "too_close_to_tell": 1}, "mean_difference": 0.0475, "mean_absolute_difference_as_percent_of_the_mean_size": 16.9, "mean_absolute_difference_in_changes_between_members_as_percent_of_their_mean_size": 43.0}, "rev-vdW-DF2 against r²SCAN+rVV10": {"on_each_member's_sign": {"agree": 4, "disagree": 0}, "on_each_pair's_order": {"agree": 5, "disagree": 0, "too_close_to_tell": 1}, "mean_difference": 0.0325, "mean_absolute_difference_as_percent_of_the_mean_size": 16.9, "mean_absolute_difference_in_changes_between_members_as_percent_of_their_mean_size": 39.5}, "RPBE against r²SCAN+rVV10": {"on_each_member's_sign": {"agree": 0, "disagree": 4}, "on_each_pair's_order": {"agree": 2, "disagree": 2, "too_close_to_tell": 2}, "mean_difference": 0.603, "mean_absolute_difference_as_percent_of_the_mean_size": 177.2, "mean_absolute_difference_in_changes_between_members_as_percent_of_their_mean_size": 158.8}, "CCSD(T) on a cluster against r²SCAN+rVV10": {"on_each_member's_sign": {"agree": 3, "disagree": 0}, "on_each_pair's_order": {"agree": 2, "disagree": 0, "too_close_to_tell": 1}, "mean_difference": 0.0667, "mean_absolute_difference_as_percent_of_the_mean_size": 21.1, "mean_absolute_difference_in_changes_between_members_as_percent_of_their_mean_size": 25.0}, "ωB97M-V on a cluster against r²SCAN+rVV10": {"on_each_member's_sign": {"agree": 3, "disagree": 0}, "on_each_pair's_order": {"agree": 2, "disagree": 0, "too_close_to_tell": 1}, "mean_difference": 0.03, "mean_absolute_difference_as_percent_of_the_mean_size": 9.5, "mean_absolute_difference_in_changes_between_members_as_percent_of_their_mean_size": 15.6}}}, {"quantity": "the reaction energy, in eV", "methods_and_checks": ["Plane-wave PAW DFT on slabs in VASP 6.6.1, with no zero-point terms. A learned potential proposed the structures, r²SCAN+rVV10 converged them, and any other method is a single point on those. Where 17 saddles from the same search were set against experiments, mostly for small molecules on silicon and metals, r²SCAN+rVV10's energy from the gas was off by 0.38 eV on average (70% of their mean size), and too low in 16. Against seven measured activation energies of eliminations from silanes, halodisilanes and germanes in the gas, r²SCAN+rVV10 with zero-point terms was off by 0.18 eV on average (8%), and missed our mark on the changes between like reactions (0.28 eV off, or about 100% of their mean size). On those molecules ωB97M-V (7%) and CCSD(T) (5%) met our marks. The highest step of one atom's removal didn't predict the measured activation energies of eight whole etches of Si and SiO₂, and missed our mark. Three of those, all by halogens or their atoms, had a stage for which no path to a stable product was found, and the other five were off by 0.8 eV on average (about 80%). These checks, and any counts of repeated searches, are from calculations in our DFT code, another code. The quickest 26 of 28 steps that were searched afresh in both codes had the same sort of outcome, though in one a search found only a part of the path. Their r²SCAN+rVV10 barriers and other energies differed by a mean 0.018 eV (under 2%), and by at most 0.05 eV but for two reaction energies (0.13 and 0.28 eV), whose searches probably found different products. The other 2 weren't compared. RPBE has no dispersion term, so can put a state that dispersion binds, as it does a large adsorbed molecule, far too high. The methods' agreement is therefore also counted without it. A value “on a cluster” is a hybrid's on the slab, corrected to the named method on a cluster that is cut from it, and so isn't independent of that hybrid's."], "members": [{"member": "HF", "r²SCAN+rVV10": 0.51, "CCSD(T) on a cluster": 0.65, "HSE06-D3(BJ)": 0.73, "rev-vdW-DF2": 0.55, "RPBE": 0.27, "ωB97M-V on a cluster": 0.61}, {"member": "H₂O", "r²SCAN+rVV10": 0.7, "CCSD(T) on a cluster": 0.76, "HSE06-D3(BJ)": 0.86, "rev-vdW-DF2": 0.72, "RPBE": 0.54, "ωB97M-V on a cluster": 0.78}, {"member": "MeOH", "note": "Its own record lists a doubt.", "r²SCAN+rVV10": 0.65, "CCSD(T) on a cluster": 0.67, "HSE06-D3(BJ)": 0.8, "rev-vdW-DF2": 0.64, "RPBE": 0.72, "ωB97M-V on a cluster": 0.71}, {"member": "NH₃", "note": "Its own record lists a doubt.", "r²SCAN+rVV10": 0.78, "CCSD(T) on a cluster": 0.78, "HSE06-D3(BJ)": 0.88, "rev-vdW-DF2": 0.77, "RPBE": 0.68, "ωB97M-V on a cluster": 0.81}], "agreement": {"margin": 0.03, "all methods but CCSD(T) on a cluster and RPBE and ωB97M-V on a cluster": {"on_each_member's_sign": {"agree": 4, "disagree": 0}, "on_each_pair's_order": {"agree": 5, "disagree": 0, "too_close_to_tell": 1}}, "all methods": {"on_each_member's_sign": {"agree": 4, "disagree": 0}, "on_each_pair's_order": {"agree": 2, "disagree": 2, "too_close_to_tell": 2}}, "HSE06-D3(BJ) against r²SCAN+rVV10": {"on_each_member's_sign": {"agree": 4, "disagree": 0}, "on_each_pair's_order": {"agree": 5, "disagree": 0, "too_close_to_tell": 1}, "mean_difference": 0.158, "mean_absolute_difference_as_percent_of_the_mean_size": 23.9, "mean_absolute_difference_in_changes_between_members_as_percent_of_their_mean_size": 43.0}, "rev-vdW-DF2 against r²SCAN+rVV10": {"on_each_member's_sign": {"agree": 4, "disagree": 0}, "on_each_pair's_order": {"agree": 6, "disagree": 0}, "mean_difference": 0.01, "mean_absolute_difference_as_percent_of_the_mean_size": 3.0, "mean_absolute_difference_in_changes_between_members_as_percent_of_their_mean_size": 20.9}, "CCSD(T) on a cluster against r²SCAN+rVV10": {"on_each_member's_sign": {"agree": 4, "disagree": 0}, "on_each_pair's_order": {"agree": 4, "disagree": 0, "too_close_to_tell": 2}, "mean_difference": 0.055, "mean_absolute_difference_as_percent_of_the_mean_size": 8.3, "mean_absolute_difference_in_changes_between_members_as_percent_of_their_mean_size": 53.5}, "RPBE against r²SCAN+rVV10": {"on_each_member's_sign": {"agree": 4, "disagree": 0}, "on_each_pair's_order": {"agree": 4, "disagree": 2}, "mean_difference": -0.107, "mean_absolute_difference_as_percent_of_the_mean_size": 21.6, "mean_absolute_difference_in_changes_between_members_as_percent_of_their_mean_size": 115.1}, "ωB97M-V on a cluster against r²SCAN+rVV10": {"on_each_member's_sign": {"agree": 4, "disagree": 0}, "on_each_pair's_order": {"agree": 5, "disagree": 0, "too_close_to_tell": 1}, "mean_difference": 0.0675, "mean_absolute_difference_as_percent_of_the_mean_size": 10.2, "mean_absolute_difference_in_changes_between_members_as_percent_of_their_mean_size": 26.7}}}]}